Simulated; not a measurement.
{"series": "Loss of Ph from MPh4 as a radical, in the gas", "what_changes": "the central atom, M", "about": "These values are gathered from the members' own records, and the series may have further members that aren't given here. A pair of members is compared in the methods that have both. The methods disagree on it if two put it in opposite orders, each by more than any stated margin, and it's otherwise too close to tell if one is within that margin. Signs are counted likewise. A percentage is null where the mean size is within the margin. Agreement between methods doesn't show that they're right.", "quantities": [{"quantity": "the reaction's enthalpy at 298 K, in kJ/mol", "methods_and_checks": [{"for": ["ZrPh4", "HfPh4", "VPh4"], "about": "Single points, in Gaussian bases, on PBE0-D3(BJ) structures, with shared vibrational and spin–orbit terms. CCSD(T) is in a triple-zeta basis, with MP2's correction to quadruple zeta. A member may never have been made. The check that follows covers only the members that are marked as within it. On 30 measured transition metals' bond enthalpies (nearly all to F, Cl or methyl, and none of them to Zr or Hf), ωB97M-V is off by a mean of 18 kJ/mol (4.8%), and passes the marks that were set beforehand."}, {"for": ["SiPh4", "GePh4", "SnPh4"], "about": "Single points, in Gaussian bases, on PBE0-D3(BJ) structures, with shared vibrational and spin–orbit terms. CCSD(T) is in a triple-zeta basis, with MP2's correction to quadruple zeta. A member may never have been made. The check that follows covers only the members that are marked as within it. On 36 measured main-group bond enthalpies (nearly all to H, halogens or alkyls, and none of them to Ga or In), ωB97M-V is off by a mean of 10 kJ/mol (3.1%), and passes the marks that were set beforehand."}], "members": [{"member": "ZrPh4", "ωB97M-V": 351.4, "PBE0-D3(BJ)": 344.3, "r²SCAN-D4": 324.5, "ωB97M(2)": 353.5}, {"member": "HfPh4", "ωB97M-V": 386.8, "PBE0-D3(BJ)": 374.3, "r²SCAN-D4": 354.7, "ωB97M(2)": 389.6}, {"member": "VPh4", "ωB97M-V": 249.5, "PBE0-D3(BJ)": 254.8, "r²SCAN-D4": 264.9, "ωB97M(2)": 288.6}, {"member": "SiPh4", "ωB97M-V": 431.0, "PBE0-D3(BJ)": 403.2, "r²SCAN-D4": 379.3, "ωB97M(2)": 432.3}, {"member": "GePh4", "ωB97M-V": 378.8, "PBE0-D3(BJ)": 363.3, "r²SCAN-D4": 340.1, "ωB97M(2)": 387.3}, {"member": "SnPh4", "ωB97M-V": 335.8, "PBE0-D3(BJ)": 321.6, "r²SCAN-D4": 297.6, "ωB97M(2)": 342.3}], "agreement": {"margin": 4.0, "all methods": {"on_each_member's_sign": {"agree": 6, "disagree": 0}, "on_each_pair's_order": {"agree": 14, "disagree": 0, "too_close_to_tell": 1}}, "PBE0-D3(BJ) against ωB97M-V": {"on_each_member's_sign": {"agree": 6, "disagree": 0}, "on_each_pair's_order": {"agree": 15, "disagree": 0}, "mean_difference": -12.0, "mean_absolute_difference_as_percent_of_the_mean_size": 3.9, "mean_absolute_difference_in_changes_between_members_as_percent_of_their_mean_size": 17.7}, "r²SCAN-D4 against ωB97M-V": {"on_each_member's_sign": {"agree": 6, "disagree": 0}, "on_each_pair's_order": {"agree": 15, "disagree": 0}, "mean_difference": -28.7, "mean_absolute_difference_as_percent_of_the_mean_size": 9.5, "mean_absolute_difference_in_changes_between_members_as_percent_of_their_mean_size": 34.7}, "ωB97M(2) against ωB97M-V": {"on_each_member's_sign": {"agree": 6, "disagree": 0}, "on_each_pair's_order": {"agree": 14, "disagree": 0, "too_close_to_tell": 1}, "mean_difference": 10.1, "mean_absolute_difference_as_percent_of_the_mean_size": 2.8, "mean_absolute_difference_in_changes_between_members_as_percent_of_their_mean_size": 19.5}}}, {"quantity": "the length of the bond that breaks, in Å", "methods_and_checks": ["Relaxed in PBE0-D3(BJ), in the DFT code. On 33 measured gas-phase bond lengths, PBE0-D3(BJ) is off by a mean of 0.009 Å (0.5%), and passes the marks that were set beforehand."], "members": [{"member": "ZrPh4", "PBE0-D3(BJ)": 2.208}, {"member": "HfPh4", "PBE0-D3(BJ)": 2.192}, {"member": "VPh4", "PBE0-D3(BJ)": 2.004}, {"member": "SiPh4", "PBE0-D3(BJ)": 1.873}, {"member": "GePh4", "PBE0-D3(BJ)": 1.944}, {"member": "SnPh4", "PBE0-D3(BJ)": 2.135}]}]}